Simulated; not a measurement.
{"formula": "Mg2Zn15Ga2", "space_group": "R-3m", "property": "relaxed structure and formation energy", "method": {"name": "r²SCAN", "program": "dft", "known_error": "On alloys and other crystals with few anions or none in our tests, it missed measured formation enthalpies by 0.05 eV per atom and volumes by 1.5% on average. Its competing phases and elements may have used any of our builds. Put on one zero, their energies agreed within 0.13 meV per atom in nine of ten, but about one magnetic run in fifty ended in another state."}, "notes": ["A learned potential took the relaxation's first steps, and DFT finished it. No distortion of lower symmetry was looked for, except any that an order of spins or orbitals brings, so the crystal may be unstable against one.", "The hull is built from a list of measured and predicted phases of these elements, in the same method. Most of those were relaxed by a learned potential and then loosely by DFT, which in a few left the potential's cell as it was.", "The states at the Fermi level are averaged over about 0.1 eV.", "A label such as Zn1 counts that element's sites, in the structure's order.", "The formation energy is relative to hcp Mg, hcp Zn and α-Ga.", "Our list of phases has no other structure of this formula, so none was compared."], "values": {"formation_energy_eV_per_atom": -0.018, "energy_above_hull_meV_per_atom": 39, "cohesive_energy_eV_per_atom": 1.66, "band_gap_eV": 0.0, "states_at_fermi_level_per_eV_per_atom": 0.25, "unenhanced_sommerfeld_coefficient_mJ_per_K2_per_mol_of_atoms": 0.6, "density_g_per_cm3": 6.58, "volume_Å3_per_atom": 15.52, "magnetic_order": "none", "dimensions_of_bonding": 3, "is_polar": false, "nearest_neighbours_Å": {"Ga–Ga": 2.51, "Zn–Zn": 2.54, "Mg–Zn": 2.99}, "neighbours": {"Mg": "12 Zn (6 at 2.99, 3 at 3.11 and 3 at 3.14 Å), 1 Ga at 3.40 Å and 1 Mg at 3.64 Å [6 more Zn at 3.58 Å]", "Zn1": "8 Zn (4 at 2.58 and 4 at 2.61 Å) and 2 Ga at 2.72 Å", "Zn2": "9 Zn at 2.61 to 3.02 Å, 2 Mg at 2.99 Å and 2 Ga at 3.19 Å", "Zn3": "8 Zn at 2.54 to 2.63 Å, 1 Ga at 2.76 Å and 2 Mg at 3.11 and 3.14 Å", "Ga": "1 Ga at 2.51 Å, 12 Zn (3 at 2.72, 3 at 2.76 and 6 at 3.19 Å) and 1 Mg at 3.40 Å"}, "lowest_mixture_of_other_formulas": [{"formula": "Mg2Zn11", "space_group": "Pm-3", "share_of_atoms": 0.684, "formation_energy_eV_per_atom": -0.084, "structure_is_from": "the Materials Project"}, {"formula": "Zn", "share_of_atoms": 0.21}, {"formula": "Ga", "share_of_atoms": 0.105}], "energy_above_that_mixture_meV_per_atom": 39}, "structure": {"cell": {"a": 8.885, "c": 12.939}, "sites": [["Mg", "6c", 0, 0, 0.3593], ["Zn", "9d", 0.5, 0, 0.5], ["Zn", "18f", 0.3301, 0, 0], ["Zn", "18h", 0.1648, 0.8352, 0.4978], ["Ga", "6c", 0, 0, 0.0969]], "relaxed_in": "r²SCAN", "before_relaxation": {"source": "a calculated one from the Alexandria database", "space_group": "R-3m", "cell": {"a": 9.092, "c": 13.031}, "sites": [["Mg", "6c", 0, 0, 0.3643], ["Zn", "9d", 0.5, 0, 0.5], ["Zn", "18f", 0.333, 0, 0], ["Zn", "18h", 0.1628, 0.8372, 0.4984], ["Ga", "6c", 0, 0, 0.0988]]}}, "notes_on_the_results": {"notes": ["The relaxed crystal is itself among the listed phases, one from Alexandria.", "No lower state came from starting with parallel spins.", "Its electrons could fill whole bands, but these overlap the next by at least 0.79 eV."]}, "run_times": {"relaxation_and_ground_state": ["The learned potential PET-MAD, first guess at the structure, which DFT may not use (19 atoms): 16 s on 4 vCPUs (AMD EPYC).", "r²SCAN single point, 2 runs (19 atoms): 21 s (112 k-points, light settings) and 30 s (32 k-points, spin-polarised) on 4 vCPUs (Intel Xeon).", "r²SCAN single point, 3 runs (19 atoms): from 8 s (112 k-points, spin-polarised, light settings) to 12 s (400 k-points) on 16 vCPUs (AMD EPYC), summing to 30 s.", "r²SCAN relaxation, 2 runs (19 atoms, 6 steps): 21 s (175 k-points) and 90 s (400 k-points) on 16 vCPUs.", "r²SCAN single point with band energies (19 atoms, 175 k-points, bands at 98 k-points): 49 s on 16 vCPUs (Intel Xeon).", "Together these used 55 vCPU-minutes."]}}